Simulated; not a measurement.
{"formula": "AgInGa4", "space_group": "C2/m", "property": "orbital make-up of the electronic states", "method": {"name": "r²SCAN, with Löwdin's projections of the states", "program": "our DFT code", "known_error": "In our tests on 61 crystals, our DFT code and VASP agreed within 0.05 eV on a centre and 1 point on a share nine times in ten, but another choice of orbitals often changes a share by 10 to 60% of itself, and typically moves a centre by 0.1 eV, or by 0.3 for an early metal's d and 0.7 for a metal's p."}, "notes": ["Our DFT code projects the states on free atoms' orbitals, made orthogonal by Löwdin's method, and our own script averages over energy, so counts and shares are approximate.", "A shell's centre is the mean energy of the middle 80% of its filled states, over all its element's atoms, and its marks are the means around their 10% and 90% points. Its count includes its share of the bonds, so a formally empty shell has one too.", "Energies are from the Fermi level, and states are counted down to −12 eV, or −17 for In 5s, In 5p, Ga 4s and Ga 4p. A shell may have gaps between its marks, so its centre is a mean and needn't be a level. Weight in a distant band can pull a mark far out, and the centre too.", "Densities of states are of both spins, and are converged to about 5%, except beside narrow peaks and in dips. Those at the Fermi level are averaged over about 0.1 eV, so beside a steep edge they take in its tail.", "The rest of the states lies in shells that aren't named, such as most elements' outer s, or in no orbital, as between the atoms. Most metals' empty p shells aren't projected on, so their neighbours' counts and shares take in part of that weight.", "These states are calculated without spin–orbit coupling, which would split In 5p."], "structure": {"cell": {"a": 12.872, "b": 5.66, "c": 6.546, "beta": 100.76}, "sites": [["Ag", "4i", 0.0795, 0, 0.3654], ["In", "4i", 0.332, 0, 0.6644], ["Ga", "4g", 0, 0.2655, 0], ["Ga", "4i", 0.2012, 0, 0.0628], ["Ga", "8j", 0.1262, 0.2621, 0.7186]], "relaxed_in": "r²SCAN", "starting_structure": "a calculated one from the Alexandria database"}, "values": {"filled_shells": {"Ag 4d": {"electrons_per_atom": 9.7, "centre_eV": -5.47, "lower_mark_eV": -6.4, "upper_mark_eV": -4.3}, "In 5s": {"electrons_per_atom": 1.3, "centre_eV": -4.54, "lower_mark_eV": -8.6, "upper_mark_eV": -0.9}, "In 5p": {"electrons_per_atom": 1.6, "centre_eV": -3.95, "lower_mark_eV": -9.0, "upper_mark_eV": -0.6}, "Ga 4s": {"electrons_per_atom": 1.2, "centre_eV": -5.84, "lower_mark_eV": -10.0, "upper_mark_eV": -1.3}, "Ga 4p": {"electrons_per_atom": 2.0, "centre_eV": -4.05, "lower_mark_eV": -8.7, "upper_mark_eV": -0.7}}, "states_at_the_fermi_level_per_eV_per_atom": 0.36, "mean_states_per_eV_per_atom_in_ranges_from_the_fermi_level": {"−1.5 to 0 eV": 0.35, "−0.3 to 0 eV": 0.35, "0 to 0.3 eV": 0.36, "0 to 1.5 eV": 0.37}, "shares_at_the_fermi_level_percent": {"Ga 4p": 53, "Ga 4s": 19, "In 5p": 13, "In 5s": 6, "Ag 4d": 3, "the rest": 5}, "states_at_the_fermi_level_per_eV_per_atom_of_its_element": {"Ag 4d": 0.069, "In 5s": 0.14, "In 5p": 0.28, "Ga 4s": 0.11, "Ga 4p": 0.29}}, "ground_state": {"method": "r²SCAN", "program": "our DFT code", "energy_above_hull_meV_per_atom": 100, "magnetic_order": "none"}, "notes_on_the_results": {"notes": ["Within 1.5 eV of the Fermi level the density of states, per eV and atom and averaged over about 0.1 eV, is highest (0.40) at +0.40 eV. Within 1.5 eV of the Fermi level it is lowest (0.31) at −0.55 eV."]}, "run_times": {"this_property": ["Our DFT code, r²SCAN single point with density of states (12 atoms, 294 k-points, 1,690-point k-mesh for the density of states): 41 s on 16 vCPUs (AMD EPYC)."]}}